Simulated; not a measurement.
{"formula": "Y2AlGe3", "space_group": "Pnma", "property": "vacancy", "of": {"defect": "Y vacancy", "site": ["Y", "4c", 0.1661, 0.25, 0.4137], "charge": 0}, "method": {"name": "r²SCAN supercell, relaxed in a fixed cell", "program": "dft", "known_error": "In 25 pure metals the vacancy's energy was 0.3 eV from the measured one on average and up to 1.1 eV off; no alloy or metallic compound was checked, and of magnetic compounds only two oxides, whose O vacancies were 0.3 and 0.9 eV too high."}, "notes": ["It is in a supercell of 96 atoms that repeats every 10.8 Å.", "Its cell was run without spin, so no moment was looked for.", "In the compound the chemical potential of Y is at most its element's, and wherever it is lower, the vacancy costs less by as much.", "An element's sites are numbered in the order in which the structure lists them."], "structure": {"cell": {"a": 6.803, "b": 4.21, "c": 17.692}, "sites": [["Y", "4c", 0.1751, 0.25, 0.203], ["Y", "4c", 0.1661, 0.25, 0.4137], ["Al", "4c", 0.4484, 0.25, 0.5622], ["Ge", "4c", 0.0267, 0.25, 0.6774], ["Ge", "4c", 0.1374, 0.25, 0.8136], ["Ge", "4c", 0.2475, 0.25, 0.0332]], "relaxed_in": "r²SCAN", "starting_structure": "a calculated one from the Materials Project"}, "values": {"formation_energy_with_its_atom_put_in_its_element_eV": 2.86, "the_same_with_no_atom_moved_eV": 3.14, "element_as": "hcp Y (space group P6_3/mmc, ferromagnetic in r²SCAN, unlike the real metal; the moments lower that metal by about 40 meV per Y atom)", "change_of_net_moment_muB": null}, "ground_state": {"method": "r²SCAN", "program": "dft", "energy_above_hull_meV_per_atom": 6, "magnetic_order": "none"}, "notes_on_the_results": {"notes": ["Of the sites that DFT relaxed, the cheapest is Y2.", "Relaxing moves the nearest atoms: 7 Ge by between 0.12 Å inwards and 0.01 Å outwards; 3 Al by 0.09 Å inwards on average.", "A learned potential (PET-OMat) gave DFT its first guesses, and found no other low minimum by pushing the atoms around this vacancy. Also relaxed: Y1, 0.30 eV higher (its largest move is Ge's 0.14 Å). That comparison is only on the relaxation's coarser k-points."]}, "run_times": {"this_property": ["The learned potential PET-OMat, relaxations of a supercell with a vacancy (95 atoms, 2 defect positions): 43 s on 16 vCPUs (AMD EPYC).", "r²SCAN relaxation in a fixed cell, 3 runs (8 k-points): from 90 s to 3.9 min (both of those: 95 atoms, 6 steps) on 16 vCPUs, summing to 7.0 min.", "r²SCAN single point, 4 runs: from 16 s (24 atoms, 32 k-points) to 2.8 min (95 atoms, 8 k-points) on 4 vCPUs, summing to 6.8 min.", "r²SCAN single point, 2 runs (96 k-points): 7.1 min (96 atoms) and 12 min (95 atoms) on 16 vCPUs (Intel Xeon).", "Together these used 7.6 vCPU-hours.", "Its runs, timed or not, include those on the perfect crystal, but not any shared ones behind its element's energy."]}}